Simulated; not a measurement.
{"series": "Ions by the loss of Cl from SiCl₃₋ₙBrₙ, in the gas", "what_changes": "the number of Cl ligands that Br replaces, n", "about": "These values are gathered from the members' own records, and the series may have further members that aren't given here. A pair of members is compared in the methods that have both. The methods disagree on it if two put it in opposite orders, each by more than any stated margin, and it's otherwise too close to tell if one is within that margin. Signs are counted likewise. A percentage is null where the mean size is within the margin. Agreement between methods doesn't show that they're right.", "quantities": [{"quantity": "the threshold at 0 K of dissociative attachment, with the electron on what is lost, in eV", "methods_and_checks": ["A threshold is the least energy that an electron has to bring for the parts at rest, with no barrier or resonance calculated, and a negative one means that the step gives out energy. Single points in PySCF, in a triple-zeta basis with diffuse functions (quadruple zeta for CCSD(T)), on ωB97X-D3(BJ) structures, with a shared spin–orbit shift and, unless the value is vertical, zero-point energy. A member may never have been made. Each ion has the lowest form that any start reached. Other isomers weren't searched for, and may lie lower. Thresholds of attachment aren't checked against measurements."], "members": [{"member": "e⁻ + SiCl3 → SiCl2 + Cl⁻", "ωB97M-V": -0.88, "PBE0-D3(BJ)": -0.53, "r²SCAN-D4": -0.43, "B2GP-PLYP-D3(BJ)": -0.67, "CCSD(T)": -0.75}, {"member": "e⁻ + SiCl2Br → SiClBr + Cl⁻", "ωB97M-V": -0.85, "PBE0-D3(BJ)": -0.52, "r²SCAN-D4": -0.43, "B2GP-PLYP-D3(BJ)": -0.66, "CCSD(T)": -0.73}, {"member": "e⁻ + SiClBr2 → SiBr2 + Cl⁻", "ωB97M-V": -0.83, "PBE0-D3(BJ)": -0.51, "r²SCAN-D4": -0.43, "B2GP-PLYP-D3(BJ)": -0.65, "CCSD(T)": -0.72}], "agreement": {"margin": 0.05, "all methods": {"on_each_member's_sign": {"agree": 3, "disagree": 0}, "on_each_pair's_order": {"agree": 0, "disagree": 0, "too_close_to_tell": 3}}, "PBE0-D3(BJ) against ωB97M-V": {"on_each_member's_sign": {"agree": 3, "disagree": 0}, "on_each_pair's_order": {"agree": 0, "disagree": 0, "too_close_to_tell": 3}, "mean_difference": 0.333, "mean_absolute_difference_as_percent_of_the_mean_size": 39.1, "mean_absolute_difference_in_changes_between_members_as_percent_of_their_mean_size": null}, "r²SCAN-D4 against ωB97M-V": {"on_each_member's_sign": {"agree": 3, "disagree": 0}, "on_each_pair's_order": {"agree": 0, "disagree": 0, "too_close_to_tell": 3}, "mean_difference": 0.423, "mean_absolute_difference_as_percent_of_the_mean_size": 49.6, "mean_absolute_difference_in_changes_between_members_as_percent_of_their_mean_size": null}, "B2GP-PLYP-D3(BJ) against ωB97M-V": {"on_each_member's_sign": {"agree": 3, "disagree": 0}, "on_each_pair's_order": {"agree": 0, "disagree": 0, "too_close_to_tell": 3}, "mean_difference": 0.193, "mean_absolute_difference_as_percent_of_the_mean_size": 22.7, "mean_absolute_difference_in_changes_between_members_as_percent_of_their_mean_size": null}, "CCSD(T) against ωB97M-V": {"on_each_member's_sign": {"agree": 3, "disagree": 0}, "on_each_pair's_order": {"agree": 0, "disagree": 0, "too_close_to_tell": 3}, "mean_difference": 0.12, "mean_absolute_difference_as_percent_of_the_mean_size": 14.1, "mean_absolute_difference_in_changes_between_members_as_percent_of_their_mean_size": null}}}, {"quantity": "the threshold at 0 K of dissociative ionisation, in eV", "methods_and_checks": ["A threshold is the least energy that an electron has to bring for the parts at rest, with no barrier or resonance calculated, and a negative one means that the step gives out energy. Single points in PySCF, in a triple-zeta basis with diffuse functions (quadruple zeta for CCSD(T)), on ωB97X-D3(BJ) structures, with a shared spin–orbit shift and, unless the value is vertical, zero-point energy. A member may never have been made. Each ion has the lowest form that any start reached. Other isomers weren't searched for, and may lie lower. The check that follows covers only the members that are marked as within it. On 16 measured thresholds of dissociative ionisation (of halomethanes, three hydrides and three carbonyls), ωB97M-V is off by a mean of 0.25 eV (2.1%), which passes the limit of 3% that was set beforehand, as do its trends."], "members": [{"member": "e⁻ + SiCl3 → SiCl2⁺ + Cl + 2 e⁻", "ωB97M-V": 12.33, "PBE0-D3(BJ)": 12.45, "r²SCAN-D4": 12.47, "B2GP-PLYP-D3(BJ)": 12.33, "CCSD(T)": 12.4}, {"member": "e⁻ + SiCl2Br → SiClBr⁺ + Cl + 2 e⁻", "ωB97M-V": 12.17, "PBE0-D3(BJ)": 12.27, "r²SCAN-D4": 12.29, "B2GP-PLYP-D3(BJ)": 12.16, "CCSD(T)": 12.22}, {"member": "e⁻ + SiClBr2 → SiBr2⁺ + Cl + 2 e⁻", "ωB97M-V": 12.03, "PBE0-D3(BJ)": 12.11, "r²SCAN-D4": 12.13, "B2GP-PLYP-D3(BJ)": 12.0, "CCSD(T)": 12.06}], "agreement": {"margin": 0.05, "all methods": {"on_each_member's_sign": {"agree": 3, "disagree": 0}, "on_each_pair's_order": {"agree": 3, "disagree": 0}}, "PBE0-D3(BJ) against ωB97M-V": {"on_each_member's_sign": {"agree": 3, "disagree": 0}, "on_each_pair's_order": {"agree": 3, "disagree": 0}, "mean_difference": 0.1, "mean_absolute_difference_as_percent_of_the_mean_size": 0.8, "mean_absolute_difference_in_changes_between_members_as_percent_of_their_mean_size": 13.3}, "r²SCAN-D4 against ωB97M-V": {"on_each_member's_sign": {"agree": 3, "disagree": 0}, "on_each_pair's_order": {"agree": 3, "disagree": 0}, "mean_difference": 0.12, "mean_absolute_difference_as_percent_of_the_mean_size": 1.0, "mean_absolute_difference_in_changes_between_members_as_percent_of_their_mean_size": 13.3}, "B2GP-PLYP-D3(BJ) against ωB97M-V": {"on_each_member's_sign": {"agree": 3, "disagree": 0}, "on_each_pair's_order": {"agree": 3, "disagree": 0}, "mean_difference": -0.0133, "mean_absolute_difference_as_percent_of_the_mean_size": 0.1, "mean_absolute_difference_in_changes_between_members_as_percent_of_their_mean_size": 10.0}, "CCSD(T) against ωB97M-V": {"on_each_member's_sign": {"agree": 3, "disagree": 0}, "on_each_pair's_order": {"agree": 3, "disagree": 0}, "mean_difference": 0.05, "mean_absolute_difference_as_percent_of_the_mean_size": 0.4, "mean_absolute_difference_in_changes_between_members_as_percent_of_their_mean_size": 13.3}}}, {"quantity": "the threshold at 0 K of dissociative attachment, with the electron on what remains, in eV", "methods_and_checks": ["A threshold is the least energy that an electron has to bring for the parts at rest, with no barrier or resonance calculated, and a negative one means that the step gives out energy. Single points in PySCF, in a triple-zeta basis with diffuse functions (quadruple zeta for CCSD(T)), on ωB97X-D3(BJ) structures, with a shared spin–orbit shift and, unless the value is vertical, zero-point energy. A member may never have been made. Each ion has the lowest form that any start reached. Other isomers weren't searched for, and may lie lower. Thresholds of attachment aren't checked against measurements."], "members": [{"member": "e⁻ + SiCl3 → SiCl2⁻ + Cl", "ωB97M-V": 1.63, "PBE0-D3(BJ)": 1.69, "r²SCAN-D4": 1.79, "B2GP-PLYP-D3(BJ)": 1.67, "CCSD(T)": 1.61}, {"member": "e⁻ + SiCl2Br → SiClBr⁻ + Cl", "ωB97M-V": 1.51, "PBE0-D3(BJ)": 1.57, "r²SCAN-D4": 1.67, "B2GP-PLYP-D3(BJ)": 1.55, "CCSD(T)": 1.48}, {"member": "e⁻ + SiClBr2 → SiBr2⁻ + Cl", "ωB97M-V": 1.41, "PBE0-D3(BJ)": 1.46, "r²SCAN-D4": 1.55, "B2GP-PLYP-D3(BJ)": 1.43, "CCSD(T)": 1.35}], "agreement": {"margin": 0.05, "all methods": {"on_each_member's_sign": {"agree": 3, "disagree": 0}, "on_each_pair's_order": {"agree": 3, "disagree": 0}}, "PBE0-D3(BJ) against ωB97M-V": {"on_each_member's_sign": {"agree": 3, "disagree": 0}, "on_each_pair's_order": {"agree": 3, "disagree": 0}, "mean_difference": 0.0567, "mean_absolute_difference_as_percent_of_the_mean_size": 3.7, "mean_absolute_difference_in_changes_between_members_as_percent_of_their_mean_size": 4.5}, "r²SCAN-D4 against ωB97M-V": {"on_each_member's_sign": {"agree": 3, "disagree": 0}, "on_each_pair's_order": {"agree": 3, "disagree": 0}, "mean_difference": 0.153, "mean_absolute_difference_as_percent_of_the_mean_size": 10.1, "mean_absolute_difference_in_changes_between_members_as_percent_of_their_mean_size": 9.1}, "B2GP-PLYP-D3(BJ) against ωB97M-V": {"on_each_member's_sign": {"agree": 3, "disagree": 0}, "on_each_pair's_order": {"agree": 3, "disagree": 0}, "mean_difference": 0.0333, "mean_absolute_difference_as_percent_of_the_mean_size": 2.2, "mean_absolute_difference_in_changes_between_members_as_percent_of_their_mean_size": 9.1}, "CCSD(T) against ωB97M-V": {"on_each_member's_sign": {"agree": 3, "disagree": 0}, "on_each_pair's_order": {"agree": 3, "disagree": 0}, "mean_difference": -0.0367, "mean_absolute_difference_as_percent_of_the_mean_size": 2.4, "mean_absolute_difference_in_changes_between_members_as_percent_of_their_mean_size": 18.2}}}]}